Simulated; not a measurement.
{"series": "Guests put into the same voids of amorphous Ni₅₀Zr₅₀, in which only the guest changes", "guest": "Pt", "host": "amorphous Ni₅₀Zr₅₀", "what": "One extra Pt atom, put in turn into each cell's roomiest void and the roomiest that lies 4.5 Å or more from that, and the lowest way that was found out of the place in which it comes to rest. That can be the site of a host atom, which it has pushed away. These are single hops, often uphill or with neighbours moving too, and not a path across the film.", "method": "Plane-wave PAW DFT in our DFT code, in neutral cells at the host's own lattice, with a Gaussian smearing of 0.1 eV and no vibrational terms. r²SCAN relaxed the atoms to about 0.025 eV/Å, and ran climbing-image elastic bands to 0.06, at the one k-point (¼, ¼, ¼) and without the program's default test that a top has only one unstable direction. Its energies are single points with a search for lower electronic states, on a shifted 2×2×2 mesh, with a smooth cutoff centred on 570 eV, and are extrapolated to no smearing. PBEsol and RPBE have the same structures, scaled to the host's volume in that functional, with no relaxation or search of their own, so a very low barrier can come out negative. They start from r²SCAN's state, or for a foreign guest from V to Ni afresh, with a moment on it.", "search": "The learned potential PET-MAD-S 1.6 let the guest fall, up to six times, to any lower state that it found within 2 Å or behind a barrier under 0.3 eV. It then pulled it in up to 16 directions until it rested in a well 2 Å or more away, and relaxed up to six of those paths. r²SCAN ran up to four of the lowest. From r²SCAN's start, another learned potential then made bands to up to 32 points around the guest, and r²SCAN ran up to three of the lowest. Where r²SCAN met a lower start, both searches proposed again from there, for up to six rounds in all. r²SCAN's lowest band from the last start that moves the guest 1.8 Å or more is given, with any that ends in a well preferred.", "definitions": "The solution energy is the cell's with the guest, less the host's and that of an atom of the guest's element. Where the host relaxed to a lower state once the guest was taken out, that state is the reference (host_settled_by_eV). The barrier is the path's top over its start, and the top over the element is the sum of those two. Any settling of the glass along the path counts in its top and end. An element's reference is its crystal, relaxed in each functional: face-centred cubic Pt. A rate is (kT/h) exp(−barrier/kT), with that prefactor assumed, for a guest that is already at the start. It ignores the hop back, and so is no rate of diffusion. Neighbours lie within 0.45 Å of the sum of the two covalent radii. Charges and volumes are Bader's, and are null where the program warned of unstable basins at or beside the guest, and for Be, whose charges proved erratic. Moments are Hirshfeld's, and in a host that is otherwise no magnet a small one on the cell alone may be an artefact. atoms_near lists those within 3.6 Å of the guest, by their x, y and z from it in Å. band is at the one k-point, and gives each image's distance of the guest from its start in Å, and its energy in eV. Of the other bands, an unfinished one was usually stopped as too high, so its top is no saddle, and one to no well ends under 0.05 eV below its top. band's_warnings are the program's own codes. estimated_change_at_a_relaxed_volume_eV comes from the pressures and the bulk modulus, and isn't included in any value.", "lab_check": "This missed its check. In 16 scored cases in glasses of metals alone, the main method's mean barrier was on average 48% from the measured activation energy of diffusion (Hahn et al., 1987; Dörner and Mehrer, 1991; Sharma et al., 1994; Faupel et al., 2003; Rigoni et al., 2024), and too low in all, where our mark was 20%. So these single hops' barriers and rates shouldn't be taken for those of long-range diffusion. Changes between guests in one glass were off by a mean of 0.18 eV, or 65% of their measured size, and 8 of the 8 over 0.3 eV had the right sign. Ag's mean barrier in CuZr was 32% over a doubtful measurement that we had set aside beforehand. No solution energy was checked.", "known_errors": "Sites differ, so in nitrides and carbides a case's mean solution energy has a standard error of about 0.24 eV (34% of its typical size), and its mean barrier one of 0.23 eV (18%). In other hosts those are 0.16 eV (26%) and 0.18 eV (16%). A missed path leaves a barrier too high, and a missed site leaves a solution energy too high and usually its barrier too low. A settling of the glass that no run exposed counts as binding, and leaves a solution energy too low. The later rounds of the search lowered the first round's top by over 0.1 eV in 161 of 791 voids. In 5% of hops the motion across the top is chiefly the host's, so the barrier of the guest's own step may differ. In 15 cases, a search twice as hard from another seed moved 90 solution energies by a mean of 0.24 eV (31% of their mean size): 22 down and 14 up by over 0.1 eV, and at worst by 2.0. It moved 88 barriers by a mean of 0.29 eV (22% of their mean size): 22 down and 24 up by over 0.1 eV, and at worst by 2.5. It moved those 15 cases' mean barriers by a mean of 0.16 eV (12% of their mean size). Going from the one k-point to the mesh moved 1309 barriers of voids and vacancies by a mean of 0.05 eV (5% of their mean size), and a 3×3×3 mesh then moved 16 voids' barriers by a mean of 0.02 eV (1% of their mean size). VASP's r²SCAN, on the same structures, differed from 23 barriers by a mean of 0.005 eV (0.5% of their mean size). The test of a top's order left 13 voids' barriers unchanged, 12 of them in metallic glasses. Three more, in trial cells of nitrides, gave no comparison, as the repeat found a lower start. No larger cell was tried.", "the_host": {"cells": "3 periodic cells with no surface, chosen from four or five for a low energy and no strong Bragg peak, though so small a cell can be partly ordered or demixed. Learned potentials quenched them from the melt (NEP89, under 1 GPa, at about 1, 20 and 30 K/ps). The learned PET-MAD-S 1.6 annealed each briefly and kept whichever of 380 or more local disturbances, swaps of unlike atoms among them, lowered it, and r²SCAN relaxed it to about zero stress. Such a glass can still settle further, and a deposited film can be more porous, less pure or crystalline.", "atoms_in_a_cell": {"Ni": 50, "Zr": 50}, "in_r²SCAN_without_spin": {"density_g_cm3": 7.52, "one_cell's_rough_bulk_modulus_GPa": 140, "states_at_the_Fermi_level_per_eV_and_atom": 0.84, "mean_Bader_charges_e": {"Ni": -1.28, "Zr": 1.28}}}, "over_the_voids": {"solution_energy_eV": {"count": 6, "mean": {"r²SCAN": -1.63, "PBEsol": -1.49, "RPBE": -1.46}, "r²SCAN's_range": [-1.91, -1.33], "r²SCAN's_standard_error": 0.11, "methods'_agreement_beyond_0.05_eV": {"on_each_member's_sign": {"agree": 6, "disagree": 0}, "on_each_pair's_order": {"agree": 11, "disagree": 0, "too_close_to_tell": 4}}}, "barrier_eV": {"count": 6, "mean": {"r²SCAN": 1.04, "PBEsol": 1.14, "RPBE": 1.01}, "r²SCAN's_range": [0.58, 1.37], "r²SCAN's_standard_error": 0.11, "methods'_agreement_beyond_0.05_eV": {"on_each_member's_sign": {"agree": 6, "disagree": 0}, "on_each_pair's_order": {"agree": 12, "disagree": 1, "too_close_to_tell": 2}}}, "top_over_the_element_eV": {"count": 6, "mean": {"r²SCAN": -0.59, "PBEsol": -0.35, "RPBE": -0.45}, "r²SCAN's_range": [-0.79, -0.1], "r²SCAN's_standard_error": 0.11, "methods'_agreement_beyond_0.05_eV": {"on_each_member's_sign": {"agree": 5, "disagree": 1}, "on_each_pair's_order": {"agree": 11, "disagree": 1, "too_close_to_tell": 3}}}}, "voids": [{"cell": 1, "took_the_site_of_a_host_atom": "Ni", "solution_energy_eV": {"r²SCAN": -1.83, "PBEsol": -1.7, "RPBE": -1.64}, "barrier_eV": {"r²SCAN": 1.19, "PBEsol": 1.19, "RPBE": 1.09}, "top_over_the_element_eV": {"r²SCAN": -0.64, "PBEsol": -0.51, "RPBE": -0.55}, "end_over_start_eV": {"r²SCAN": 0.63, "PBEsol": 0.65, "RPBE": 0.56}, "log10_of_the_hop's_rate_per_s": {"100 °C": {"r²SCAN": -3.2, "PBEsol": -3.2, "RPBE": -1.8, "spread": 1.4}, "400 °C": {"r²SCAN": 4.2, "PBEsol": 4.2, "RPBE": 5.0, "spread": 0.8}}, "in_r²SCAN": {"start's_distance_from_the_void_Å": 2.8, "at_the_start": {"neighbours": {"Ni": {"count": 4, "shortest_Å": 2.63, "mean_Å": 2.74}, "Zr": {"count": 8, "shortest_Å": 2.64, "mean_Å": 2.98}}, "charge_e": -1.7, "volume_Å³": 23.4, "moment_μB": 0.0, "atoms_near": "Ni -1.67 1.40 1.47; Zr 1.73 -0.31 -1.97; Ni 2.02 1.72 -0.35; Zr -0.41 -0.95 2.51; Zr -2.55 0.61 -0.88; Ni 0.00 2.77 0.37; Zr 2.60 -0.56 0.97; Ni -0.69 -1.84 -2.04; Zr 0.75 -2.88 -0.04; Zr 1.23 1.86 2.37; Ni -0.46 0.18 -3.24; Zr -0.13 2.48 -2.24; Zr -2.31 -2.42 -0.13; Ni -3.20 -0.38 1.42"}, "host_atoms_displaced_over_1_Å_at_the_start": {"Ni": 2}, "rise_in_the_cell's_pressure_on_insertion_GPa": 1.23, "estimated_change_at_a_relaxed_volume_eV": {"solution_energy": -0.05, "barrier": -0.01}, "at_the_top": {"neighbours": {"Ni": {"count": 5, "shortest_Å": 2.58, "mean_Å": 2.76}, "Zr": {"count": 6, "shortest_Å": 2.62, "mean_Å": 2.92}}, "charge_e": -1.51, "volume_Å³": 22.8, "moment_μB": 0.0, "atoms_near": "Ni 0.80 1.44 -1.98; Zr 1.12 1.25 2.02; Zr -1.56 -1.13 -1.91; Zr 1.64 -1.40 -1.66; Ni 2.31 -1.10 0.97; Ni -2.54 1.00 -0.28; Zr -2.29 -0.83 1.33; Ni 0.08 -1.78 2.21; Ni -1.03 2.75 -0.14; Zr -0.04 -3.20 0.21; Zr 3.20 1.30 -0.49; Zr -1.70 1.90 -2.54"}, "moving_most_across_the_top": "Ni, 4.5 Å from the guest", "at_the_end": {"neighbours": {"Ni": {"count": 5, "shortest_Å": 2.54, "mean_Å": 2.68}, "Zr": {"count": 6, "shortest_Å": 2.62, "mean_Å": 2.86}}, "charge_e": -1.52, "volume_Å³": 22.0, "moment_μB": 0.0}, "jump_Å": 3.22, "neighbours_left_behind": 8, "other_atoms_that_moved_over_1_Å": ["Ni 3.3", "Ni 2.6", "Zr 1.9", "Zr 1.6"], "band": [[0.0, 0.0], [0.3, 0.25], [0.9, 0.27], [1.2, 0.47], [1.9, 0.92], [2.3, 1.0], [2.3, 1.21], [2.4, 1.04], [2.4, 0.37], [3.0, 0.81], [3.2, 0.65]], "band's_warnings": ["neb_end_point"], "other_bands'_tops_eV": ["1.26", "1.46", "1.73", "1.41 (unfinished)", "1.97 (unfinished)"], "moved_with_spin": false, "rise_in_the_cell's_pressure_from_start_to_top_GPa": 0.13}}, {"cell": 1, "solution_energy_eV": {"r²SCAN": -1.34, "PBEsol": -1.12, "RPBE": -1.19}, "barrier_eV": {"r²SCAN": 0.58, "PBEsol": 0.5, "RPBE": 0.49}, "top_over_the_element_eV": {"r²SCAN": -0.76, "PBEsol": -0.62, "RPBE": -0.7}, "end_over_start_eV": {"r²SCAN": 0.42, "PBEsol": 0.32, "RPBE": 0.33}, "log10_of_the_hop's_rate_per_s": {"100 °C": {"r²SCAN": 5.0, "PBEsol": 6.1, "RPBE": 6.2, "spread": 1.2}, "400 °C": {"r²SCAN": 8.8, "PBEsol": 9.4, "RPBE": 9.4, "spread": 0.6}}, "in_r²SCAN": {"start's_distance_from_the_void_Å": 1.4, "at_the_start": {"neighbours": {"Ni": {"count": 5, "shortest_Å": 2.53, "mean_Å": 2.69}, "Zr": {"count": 7, "shortest_Å": 2.61, "mean_Å": 2.98}}, "charge_e": -1.54, "volume_Å³": 22.5, "moment_μB": 0.0, "atoms_near": "Ni 1.60 1.90 0.47; Ni 0.68 0.60 2.43; Zr -2.47 -0.81 0.17; Zr 2.09 -0.10 -1.63; Ni -0.26 -1.90 -1.83; Ni 1.48 -2.36 -0.19; Zr 0.20 -2.04 2.03; Ni -2.30 1.57 -0.74; Zr -0.01 2.44 -1.64; Zr -0.87 2.52 1.45; Zr -1.45 0.36 -2.91; Zr 3.03 -0.43 1.60"}, "host_atoms_displaced_over_1_Å_at_the_start": {"Zr": 1}, "rise_in_the_cell's_pressure_on_insertion_GPa": 1.67, "estimated_change_at_a_relaxed_volume_eV": {"solution_energy": -0.1, "barrier": 0.03}, "at_the_top": {"neighbours": {"Ni": {"count": 4, "shortest_Å": 2.55, "mean_Å": 2.74}, "Zr": {"count": 7, "shortest_Å": 2.63, "mean_Å": 2.94}}, "charge_e": -1.81, "volume_Å³": 24.6, "moment_μB": 0.0, "atoms_near": "Ni 0.81 2.36 -0.54; Ni 0.03 1.68 1.93; Zr -2.17 -0.96 -1.12; Zr 2.50 -0.89 0.42; Zr -0.47 -2.50 1.01; Ni 0.69 -2.39 -1.39; Zr -1.71 2.35 0.24; Zr 1.18 -0.30 -2.69; Ni 2.24 1.47 1.34; Zr -2.14 0.07 2.31; Zr -1.01 2.10 -2.63"}, "moving_most_across_the_top": "Ni, 2.6 Å from the guest", "at_the_end": {"neighbours": {"Ni": {"count": 3, "shortest_Å": 2.46, "mean_Å": 2.55}, "Zr": {"count": 7, "shortest_Å": 2.61, "mean_Å": 2.9}}, "charge_e": -1.83, "volume_Å³": 23.5, "moment_μB": 0.0}, "jump_Å": 2.02, "neighbours_left_behind": 5, "other_atoms_that_moved_over_1_Å": ["Ni 1.9", "Zr 1.2", "Zr 1.2"], "band": [[0.0, 0.0], [0.3, 0.14], [0.5, 0.27], [0.7, 0.33], [0.9, 0.24], [1.1, 0.13], [1.2, 0.04], [1.4, 0.22], [1.6], [1.8, 0.35], [2.0, 0.29]], "other_bands'_tops_eV": ["1.01", "0.86 (unfinished)", "1.01 (unfinished)", "1.05 (unfinished)", "1.06 (unfinished)"], "moved_with_spin": false, "rise_in_the_cell's_pressure_from_start_to_top_GPa": -0.29}}, {"cell": 2, "took_the_site_of_a_host_atom": "Ni", "solution_energy_eV": {"r²SCAN": -1.91, "PBEsol": -1.75, "RPBE": -1.68}, "barrier_eV": {"r²SCAN": 1.12, "PBEsol": 1.18, "RPBE": 0.98}, "top_over_the_element_eV": {"r²SCAN": -0.79, "PBEsol": -0.57, "RPBE": -0.7}, "end_over_start_eV": {"PBEsol": 1.02, "RPBE": 0.87}, "log10_of_the_hop's_rate_per_s": {"100 °C": {"r²SCAN": -2.2, "PBEsol": -3.0, "RPBE": -0.3, "spread": 2.7}, "400 °C": {"r²SCAN": 4.8, "PBEsol": 4.3, "RPBE": 5.8, "spread": 1.5}}, "in_r²SCAN": {"start's_distance_from_the_void_Å": 1.5, "at_the_start": {"neighbours": {"Ni": {"count": 3, "shortest_Å": 2.57, "mean_Å": 2.66}, "Zr": {"count": 8, "shortest_Å": 2.68, "mean_Å": 2.99}}, "charge_e": -1.75, "volume_Å³": 24.2, "moment_μB": 0.0, "atoms_near": "Ni 2.08 -0.97 1.17; Zr -1.35 2.00 -1.16; Ni 1.33 1.72 -1.59; Zr 2.30 -0.64 -1.29; Ni 0.28 2.57 0.85; Zr -2.29 -0.18 1.48; Zr 0.20 -2.83 0.33; Zr -2.49 -1.14 -1.51; Zr 0.16 1.09 2.97; Ni 0.34 -1.61 2.73; Zr -0.07 -0.15 -3.22; Zr 2.83 1.66 0.84; Ni -0.24 -2.62 -2.29"}, "host_atoms_displaced_over_1_Å_at_the_start": {"Ni": 1}, "rise_in_the_cell's_pressure_on_insertion_GPa": 1.11, "estimated_change_at_a_relaxed_volume_eV": {"solution_energy": -0.04, "barrier": -0.05}, "at_the_top": {"neighbours": {"Ni": {"count": 4, "shortest_Å": 2.43, "mean_Å": 2.66}, "Zr": {"count": 7, "shortest_Å": 2.58, "mean_Å": 2.99}}, "charge_e": -1.68, "volume_Å³": 23.5, "moment_μB": 0.0, "atoms_near": "Ni -0.84 -2.28 0.01; Zr -1.98 1.64 -0.15; Ni 2.44 0.89 -0.06; Ni 1.78 -0.59 1.90; Zr 1.69 -1.82 -1.04; Zr 0.50 2.02 1.78; Zr 0.77 2.42 -1.46; Ni -2.26 -0.20 1.87; Zr -1.08 -0.07 -2.77; Zr -3.16 -1.42 -0.33; Zr -0.27 -0.50 3.48"}, "moving_most_across_the_top": "Ni, 2.4 Å from the guest", "at_the_end": {"neighbours": {"Ni": {"count": 4, "shortest_Å": 2.51, "mean_Å": 2.67}, "Zr": {"count": 8, "shortest_Å": 2.61, "mean_Å": 3.01}}, "charge_e": -1.72, "volume_Å³": 24.1, "moment_μB": 0.0}, "jump_Å": 2.5, "neighbours_left_behind": 5, "other_atoms_that_moved_over_1_Å": ["Zr 1.6", "Ni 1.5", "Ni 1.2", "Ni 1.1", "Ni 1.1", "Zr 1.1", "Ni 1.0"], "band": [[0.0, 0.0], [0.3, 0.32], [0.8, 0.54], [1.1, 0.41], [1.1, 0.49], [1.1], [1.3, 0.33], [1.5, 0.29], [1.8, 0.54], [2.1], [2.5, 0.76]], "other_bands'_tops_eV": ["1.69", "2.09", "1.62 (unfinished)", "1.63 (unfinished)", "1.71 (unfinished)"], "proposed_paths_that_gave_no_band": 1, "moved_with_spin": false, "rise_in_the_cell's_pressure_from_start_to_top_GPa": 0.52}}, {"cell": 2, "took_the_site_of_a_host_atom": "Ni", "solution_energy_eV": {"r²SCAN": -1.47, "PBEsol": -1.39, "RPBE": -1.38}, "barrier_eV": {"r²SCAN": 1.37, "PBEsol": 1.64, "RPBE": 1.42}, "top_over_the_element_eV": {"r²SCAN": -0.1, "PBEsol": 0.25, "RPBE": 0.05}, "end_over_start_eV": {"r²SCAN": 0.85, "PBEsol": 1.18, "RPBE": 1.01}, "log10_of_the_hop's_rate_per_s": {"100 °C": {"r²SCAN": -5.6, "PBEsol": -9.2, "RPBE": -6.4, "spread": 3.6}, "400 °C": {"r²SCAN": 2.9, "PBEsol": 0.9, "RPBE": 2.5, "spread": 2.0}}, "in_r²SCAN": {"start's_distance_from_the_void_Å": 2.2, "at_the_start": {"neighbours": {"Ni": {"count": 3, "shortest_Å": 2.54, "mean_Å": 2.73}, "Zr": {"count": 7, "shortest_Å": 2.68, "mean_Å": 2.88}}, "charge_e": -1.78, "volume_Å³": 24.8, "moment_μB": 0.0, "atoms_near": "Ni 0.55 0.45 -2.44; Zr -1.17 -2.32 -0.65; Zr 0.26 1.03 2.46; Zr -2.57 0.44 0.86; Ni -1.92 -0.11 -1.97; Zr 1.74 2.06 -0.58; Zr 1.75 -1.65 1.60; Ni -1.19 -1.22 2.35; Zr 1.92 -1.52 -1.90; Zr -1.38 2.47 -1.75; Ni 2.88 1.16 1.71"}, "host_atoms_displaced_over_1_Å_at_the_start": {"Ni": 5}, "rise_in_the_cell's_pressure_on_insertion_GPa": 1.26, "estimated_change_at_a_relaxed_volume_eV": {"solution_energy": -0.06, "barrier": -0.08}, "at_the_top": {"neighbours": {"Ni": {"count": 2, "shortest_Å": 2.77, "mean_Å": 2.86}, "Zr": {"count": 6, "shortest_Å": 2.65, "mean_Å": 2.82}}, "charge_e": -1.83, "volume_Å³": 26.9, "moment_μB": 0.0, "atoms_near": "Zr -0.27 1.75 1.97; Zr -1.94 -0.92 -1.59; Zr 2.37 -0.52 1.24; Zr 1.38 -0.42 -2.34; Ni 0.28 -2.74 -0.30; Ni -2.10 0.09 2.06; Zr 0.57 2.73 -1.20; Zr -1.71 -2.29 1.22; Ni 2.33 2.08 1.18; Ni -0.29 1.35 -3.11; Zr -3.00 1.95 0.17"}, "moving_most_across_the_top": "the guest", "at_the_end": {"neighbours": {"Ni": {"count": 3, "shortest_Å": 2.64, "mean_Å": 2.78}, "Zr": {"count": 7, "shortest_Å": 2.66, "mean_Å": 2.89}}, "charge_e": -1.89, "volume_Å³": 26.0, "moment_μB": 0.0}, "jump_Å": 2.84, "neighbours_left_behind": 5, "other_atoms_that_moved_over_1_Å": ["Zr 2.0", "Ni 1.6", "Zr 1.1", "Ni 1.1", "Ni 1.0"], "band": [[0.0, 0.0], [0.1, 0.15], [0.5, 0.65], [0.8, 1.11], [1.0, 1.4], [1.1, 1.42], [1.5, 1.48], [2.2, 1.27], [2.5, 1.18], [2.7, 1.14], [2.8, 1.09]], "other_bands'_tops_eV": ["1.55", "1.83", "1.83", "2.10 (unfinished)", "2.14 (unfinished)"], "moved_with_spin": false, "rise_in_the_cell's_pressure_from_start_to_top_GPa": 0.68}}, {"cell": 3, "took_the_site_of_a_host_atom": "Ni", "solution_energy_eV": {"r²SCAN": -1.33, "PBEsol": -1.17, "RPBE": -1.12}, "barrier_eV": {"r²SCAN": 0.86, "PBEsol": 0.91, "RPBE": 0.8}, "top_over_the_element_eV": {"r²SCAN": -0.47, "PBEsol": -0.26, "RPBE": -0.32}, "end_over_start_eV": {"r²SCAN": 0.71, "PBEsol": 0.76, "RPBE": 0.65}, "log10_of_the_hop's_rate_per_s": {"100 °C": {"r²SCAN": 1.2, "PBEsol": 0.7, "RPBE": 2.1, "spread": 1.4}, "400 °C": {"r²SCAN": 6.7, "PBEsol": 6.4, "RPBE": 7.2, "spread": 0.8}}, "in_r²SCAN": {"start's_distance_from_the_void_Å": 2.0, "at_the_start": {"neighbours": {"Ni": {"count": 4, "shortest_Å": 2.69, "mean_Å": 2.76}, "Zr": {"count": 7, "shortest_Å": 2.81, "mean_Å": 2.89}}, "charge_e": -1.86, "volume_Å³": 25.3, "moment_μB": 0.0, "atoms_near": "Ni -0.53 -2.47 -0.93; Ni -1.20 1.86 1.59; Ni 2.36 0.93 -1.09; Zr 1.09 -2.33 1.13; Zr -2.29 -1.47 0.77; Zr 1.53 1.99 1.32; Zr -0.88 2.58 -0.79; Ni -2.67 0.93 -0.37; Zr -1.61 -0.47 -2.32; Zr 1.70 -1.41 -1.91; Zr -0.36 0.00 3.12"}, "host_atoms_displaced_over_1_Å_at_the_start": {"Ni": 3, "Zr": 1}, "rise_in_the_cell's_pressure_on_insertion_GPa": 1.41, "estimated_change_at_a_relaxed_volume_eV": {"solution_energy": -0.07, "barrier": -0.03}, "at_the_top": {"neighbours": {"Ni": {"count": 2, "shortest_Å": 2.78, "mean_Å": 2.82}, "Zr": {"count": 8, "shortest_Å": 2.58, "mean_Å": 2.94}}, "charge_e": -1.96, "volume_Å³": 26.3, "moment_μB": 0.0, "atoms_near": "Zr -0.07 -2.31 1.15; Zr -1.50 1.96 -1.12; Zr 0.53 2.40 1.18; Zr 0.58 -1.13 -2.44; Ni 1.33 1.46 -1.96; Ni -1.50 -2.11 -1.21; Zr 2.99 0.10 -0.62; Zr 2.00 -0.07 2.42; Zr -1.57 0.43 2.74; Zr -3.17 -1.02 0.38"}, "moving_most_across_the_top": "the guest", "at_the_end": {"neighbours": {"Ni": {"count": 3, "shortest_Å": 2.57, "mean_Å": 2.76}, "Zr": {"count": 6, "shortest_Å": 2.62, "mean_Å": 2.71}}, "charge_e": -1.89, "volume_Å³": 24.1, "moment_μB": 0.0}, "jump_Å": 2.29, "neighbours_left_behind": 6, "other_atoms_that_moved_over_1_Å": ["Zr 1.9", "Zr 1.2", "Ni 1.1", "Zr 1.1"], "band": [[0.0, 0.0], [0.2, 0.28], [0.5, 0.65], [1.2], [1.6, 0.87], [1.9, 0.84], [2.2, 0.79], [2.3, 0.73]], "other_bands'_tops_eV": ["0.95", "2.19", "1.63 (unfinished)"], "moved_with_spin": false, "rise_in_the_cell's_pressure_from_start_to_top_GPa": 0.25}}, {"cell": 3, "took_the_site_of_a_host_atom": "Zr", "solution_energy_eV": {"r²SCAN": -1.87, "PBEsol": -1.78, "RPBE": -1.74}, "barrier_eV": {"r²SCAN": 1.11, "PBEsol": 1.42, "RPBE": 1.26}, "top_over_the_element_eV": {"r²SCAN": -0.77, "PBEsol": -0.36, "RPBE": -0.47}, "end_over_start_eV": {"r²SCAN": 0.53, "PBEsol": 0.64, "RPBE": 0.65}, "log10_of_the_hop's_rate_per_s": {"100 °C": {"r²SCAN": -2.0, "PBEsol": -6.3, "RPBE": -4.2, "spread": 4.3}, "400 °C": {"r²SCAN": 4.9, "PBEsol": 2.5, "RPBE": 3.7, "spread": 2.4}}, "in_r²SCAN": {"start's_distance_from_the_void_Å": 1.9, "at_the_start": {"neighbours": {"Ni": {"count": 4, "shortest_Å": 2.59, "mean_Å": 2.8}, "Zr": {"count": 8, "shortest_Å": 2.72, "mean_Å": 2.99}}, "charge_e": null, "moment_μB": 0.0, "atoms_near": "Ni -0.54 2.51 0.37; Ni 1.06 1.34 2.04; Zr -1.12 -1.31 -2.11; Zr 2.67 -0.54 0.50; Ni 1.28 -2.17 -1.45; Zr 0.23 -1.11 2.69; Zr -2.71 1.07 0.25; Zr 1.76 0.18 -2.41; Ni 0.80 -2.81 0.82; Zr -0.94 1.77 -2.37; Zr 2.14 2.37 -0.27; Zr -2.04 -2.40 0.92; Ni -2.27 -0.32 2.48"}, "host_atoms_displaced_over_1_Å_at_the_start": {"Ni": 1, "Zr": 1}, "rise_in_the_cell's_pressure_on_insertion_GPa": 0.96, "estimated_change_at_a_relaxed_volume_eV": {"solution_energy": -0.03, "barrier": -0.1}, "at_the_top": {"neighbours": {"Ni": {"count": 3, "shortest_Å": 2.35, "mean_Å": 2.56}, "Zr": {"count": 6, "shortest_Å": 2.55, "mean_Å": 2.79}}, "charge_e": -1.78, "volume_Å³": 23.1, "moment_μB": 0.0, "atoms_near": "Ni -1.67 1.07 1.26; Zr 2.32 1.05 -0.01; Ni -0.12 -0.57 2.56; Zr -1.34 -2.29 0.25; Ni 0.59 1.48 -2.19; Zr 1.05 -1.16 -2.21; Zr -2.01 -0.04 -1.87; Zr 1.92 -1.97 0.92; Zr -0.79 3.01 -0.69; Ni 2.07 0.73 2.61; Zr 0.12 2.44 2.64"}, "moving_most_across_the_top": "Zr, 2.5 Å from the guest", "at_the_end": {"neighbours": {"Ni": {"count": 4, "shortest_Å": 2.42, "mean_Å": 2.62}, "Zr": {"count": 7, "shortest_Å": 2.59, "mean_Å": 2.88}}, "charge_e": null, "moment_μB": 0.0}, "jump_Å": 2.31, "neighbours_left_behind": 5, "other_atoms_that_moved_over_1_Å": ["Zr 2.2", "Ni 2.0", "Zr 1.6", "Ni 1.2", "Ni 1.1", "Ni 1.0", "Zr 1.0"], "band": [[0.0, 0.0], [0.0, 0.31], [0.4, 0.5], [0.6, 0.63], [0.6, 0.8], [0.6, 0.79], [0.6, 0.65], [1.5, 1.05], [1.9, 1.19], [2.2, 0.97], [2.3, 0.52]], "other_bands'_tops_eV": ["1.21", "1.52 (unfinished)", "1.53 (unfinished)", "1.67 (unfinished)", "1.93 (unfinished)", "2.29 (unfinished)"], "moved_with_spin": false, "rise_in_the_cell's_pressure_from_start_to_top_GPa": 0.98}}], "run_times": ["a search for paths on the learned potential PET-MAD-S 1.6 (101 atoms): 3,802 s on 16 vCPUs (AMD EPYC).", "r²SCAN relaxations and elastic bands in our DFT code, for a guest in a void, 14 runs (101 atoms): 41 to 257 s each on one H100.", "searches for saddles and their ends with a learned potential, and not DFT, 7 runs (101 atoms): 48 to 189 s each on one shared H100.", "searches for lower electronic states, and single points in r²SCAN, PBEsol and RPBE, in our DFT code, 6 runs (101 atoms): 131 to 142 s each on one H100.", "a search for paths on the learned potential PET-MAD-S 1.6 (101 atoms): 2,178 s on 4 vCPUs (AMD EPYC).", "r²SCAN relaxation of an element's crystal in our DFT code (1 atoms): 10 s on 8 vCPUs (AMD EPYC).", "PBEsol relaxation of an element's crystal in our DFT code (1 atoms): 7 s on 8 vCPUs (AMD EPYC).", "RPBE relaxation of an element's crystal in our DFT code (1 atoms): 7 s on 8 vCPUs (AMD EPYC).", "searches for lower electronic states, and single points in r²SCAN, PBEsol and RPBE, in our DFT code, 3 runs (100 atoms): 1,440 to 2,419 s each on 16 vCPUs (Intel Xeon)."]}